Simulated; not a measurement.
{"formula": "SrAg2SiF8", "space_group": "P2/m", "property": "lattice thermal conductivity", "of": {"temperature_K": 300}, "method": {"name": "the phonons' Boltzmann equation by relaxation times, with three-phonon and isotope scattering, and wave-like tunnelling between branches, on forces from r²SCAN", "program": "The DFT code and phono3py 4.13, with our own scripts for the force constants", "known_error": "In our tests near 300 K, some in PBEsol, crystals that were too anharmonic for this method or had imaginary modes came out at 0.3 to 4 times the measured value."}, "notes": ["The crystal is taken as perfectly ordered, and any mixing of its elements on one kind of site, as in a solid solution, would usually lower the conductivity, and greatly if their masses differ widely.", "An element's sites are numbered in the order in which the structure lists them.", "Wavevectors q are in the reciprocal axes of the conventional cell.", "The remaining notes are on the crystal's structure and ground state.", "r²SCAN puts Cu's and Ag's filled d levels too high, so such a compound's gap is typically 1 to 2 eV too narrow, and can close."], "caution": "Some of these results are doubtful; see the notes after them.", "values": {"conductivity_W_per_m_K": null}, "structure": {"cell": {"a": 4.364, "b": 7.034, "c": 5.58, "beta": 95.2}, "sites": [["Ag", "2i", 0, 0.2665, 0], ["Sr", "1g", 0.5, 0, 0.5], ["Si", "1h", 0.5, 0.5, 0.5], ["F", "2m", 0.0046, 0, 0.2576], ["F", "2n", 0.1741, 0.5, 0.3167], ["F", "4o", 0.3669, 0.3245, 0.6744]], "relaxed_in": "r²SCAN", "starting_structure": "a calculated one from the Alexandria database"}, "ground_state": {"method": "r²SCAN", "program": "dft", "energy_above_hull_meV_per_atom": 80, "magnetic_order": "none"}, "notes_on_the_results": {"notes": ["The conductivity isn't settled, since the fitted force constants give imaginary phonons, among them one of 6i cm⁻¹ at q = (1/2, 1/2, 1/2) (in the Brillouin zone of P2/m), with 59% of its kinetic energy on Ag and 39% on F (19% on F3 and 19% on F2), which may be the fit's error or a real instability.", "With the imaginary modes simply left out, phono3py gives 0.87 W/(m K) at 300 K, as a mean over directions, with principal values from 0.76 to 0.96. That is by relaxation times and tunnelling, and without four-phonon scattering. It may be far off, and counts as no value. In our test in DFT, five real crystals with modes of up to 110i cm⁻¹ came out at 0.3 to 1.9 times their measured conductivities.", "Its harmonic spectrum, by frozen waves, leaves it unsettled whether any mode is imaginary. The lowest came out at 12i cm⁻¹ at q = (1/2, 0, 1/2)."]}, "run_times": {"this_property": ["Drawing of randomly displaced supercells: 2 s on 4 vCPUs (AMD EPYC).", "r²SCAN single point, 74 runs: from 12 s (36 atoms, 6 k-points) to 54 s (48 atoms, 2×2×2 k-mesh) on 4 vCPUs (Intel Xeon), summing to 33 min.", "r²SCAN single point, 48 runs: from 7 s (60 atoms, 6 k-points) to 24 s (60 atoms, 2×2×2 k-mesh) on 16 vCPUs, summing to 9.9 min.", "r²SCAN DFPT permittivity and Born charges with their ground state (12 atoms, 90 k-points, further k-points of its own for the field's response): 27 s on 16 vCPUs (Intel Xeon).", "phono3py, harmonic phonons, after a fit of force constants to given forces (12 atoms, 693 q-points): 49 s on 16 vCPUs (AMD EPYC).", "phono3py, phonon Boltzmann transport by relaxation times with three-phonon scattering, after a fit of force constants to given forces (12 atoms, 693 q-points): 3.0 min on 16 vCPUs (AMD EPYC).", "Together these used 6.0 vCPU-hours."]}}